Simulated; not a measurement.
{"formula": "Sc4AuC2P", "space_group": "P-6m2", "property": "Bader charges", "method": {"name": "r²SCAN, with Bader's analysis of the density", "program": "our DFT code", "known_error": "In our tests on over 100 crystals, our DFT code's and VASP's mean charges of an element differed by 0.01 e in the median, and by about 0.3 e at most, in perchlorates, where our DFT code's match a calculation with all the electrons."}, "notes": ["A Bader charge is not an oxidation state: in a salt it's usually smaller, and in an alloy it also counts how the atoms share the space.", "Our own script averages the atoms' charges, and gives any maximum of the density on a bond between two like atoms of a non-metal or metalloid to those atoms.", "Electrons between the atoms, as in an electride, count as an atom's unless the density has a maximum there.", "The values leave out spin–orbit coupling."], "values": {"mean_charges_e": {"Sc": 1.72, "Au": -0.97, "C": -2.16, "P": -1.57}, "mean_basin_volumes_Å3": {"Sc": 10.2, "Au": 28.2, "C": 18.4, "P": 24.9}}, "structure": {"cell": {"a": 3.449, "c": 12.679}, "sites": [["Sc", "2g", 0, 0, 0.3627], ["Sc", "2h", "1/3", "2/3", 0.1705], ["Au", "1a", 0, 0, 0], ["C", "2i", "2/3", "1/3", 0.2547], ["P", "1d", "1/3", "2/3", 0.5]], "relaxed_in": "r²SCAN", "starting_structure": "a calculated one from the Open Quantum Materials Database"}, "ground_state": {"method": "r²SCAN", "program": "our DFT code", "energy_above_hull_meV_per_atom": 82, "magnetic_order": "none"}, "run_times": {"this_property": ["Our DFT code, r²SCAN single point with Bader charges (8 atoms, 784 k-points): 43 s on 4 vCPUs (Intel Xeon)."]}}